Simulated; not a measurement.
{"fragment": "Rh(acac)(CO)2", "formula": "RhC7H7O4", "abbreviations": {"acac": "acetylacetonate, C5H7O2"}, "face": "Rh(211)", "about": "Part of a network of reactions for the thermal atomic layer deposition of Rh on itself. The slab was cut from the crystal at rev-vdW-DF2's lattice (a = 3.811 Å), and is 8.4 Å thick, with its lowest 50% of atoms held. It has (111) terraces three atoms wide, between (100) steps. In rev-vdW-DF2's tests of this slab with Cl, CO and an adatom, a finer k-mesh than the energies' moved an energy of adsorption by up to 0.02 eV (1.3%), a wider cell (where the site was the same) by 0.006 eV (0.4%), and more held layers by 0.03 eV (1.7%), where the percentages are of those energies' mean size. The clean slab has no moment in rev-vdW-DF2, but r²SCAN+rVV10 has a magnetic state that is 2 meV an atom lower, which isn't used.", "method": "Plane-wave PAW DFT. rev-vdW-DF2 made the structures and vibrations, from starts that learned potentials proposed, and r²SCAN+rVV10, optB88-vdW and RPBE are single points on those structures. optB88-vdW is close kin to rev-vdW-DF2, so their agreement shows little, and RPBE has no dispersion, so it binds large fragments too weakly. A star marks what is adsorbed. Each fragment is alone in its cell on a clean face, where a film that grows is crowded and rough. Energies are electronic, with no zero-point energy unless they say so. The slab is Rh120, with its lowest 60 atoms held, in a cell of 1.78 nm² by 25 Å, with a dipole correction. Its k-mesh is 2×2 shifted for structures and 2×2 shifted for energies, which are extrapolated from a Gaussian smearing of 0.2 eV. Each energy had a search for lower electronic states. rev-vdW-DF2's also tested for a magnet, and the other methods have spin only where it found one. Free molecules and solids were relaxed in rev-vdW-DF2 too, in cells and meshes of their own, and each method has one cutoff for them and the slab. Atoms count as bonded within 1.22 times the sum of their covalent radii plus 0.1 Å, and hollows of different stacking aren't told apart. Wavenumbers are with the slab held still, so by the reduced mass the stretch of a bond to one of its atoms is too low, by up to about half where that atom is much the lighter.", "search": "The learned potential PET-MAD relaxed 112 starts, which were made by bringing the free molecule down onto the face, and as that could put its centre on the slab, 72 more that were docked. It then tried 96 changes to the lowest. Another learned potential relaxed 144 more starts. DFT relaxed 4 of the proposed structures.", "known_errors": ["Against 9 binding energies of H, O and small molecules on Ru, Rh and Ir, derived from measurements, the mean absolute error was 0.33 eV (29% of the mean size) in rev-vdW-DF2, 0.49 (43%) in r²SCAN+rVV10, 0.33 (29%) in optB88-vdW and 0.29 (25%) in RPBE. In rev-vdW-DF2, all of them were too strong. RPBE's error is mostly that of NH₃ and two alkanes, which it binds too weakly or not at all. In rev-vdW-DF2, 7 differences between them of over 0.2 eV (0.61 on average) were 25% off, and 100% had the right sign. So rev-vdW-DF2 missed our pass mark (0.2 eV and 25%, with differences under 50% off and 85% right in sign). Trends between faces are barely tested. No measured case had a halogen, a precursor or a large ligand, or was on Mo or a compound.", "In all 26 whole reactions that were checked against tabulated enthalpies (of metal halides, carbonyls and RuO₄), all four methods put the way from the gaseous precursor to the film too far uphill, by a mean 1.6 to 1.9 eV a molecule (47% to 57% of the mean size). Their spread doesn't show this error, and how it's shared among the steps is unknown.", "A random 75 early fragments were searched again, about three times as hard and from another seed. In rev-vdW-DF2 that found a state over 0.1 eV lower (3% of a mean formation energy) in 6 of them, by at most 0.8 eV. The larger ones among them had had about 50 to 65 starts on PET-MAD, where later ones have 112."], "first_starts_that_became_something_else_on_PET-MAD": {"Rh(acac)(CO)* + CO*": 4}, "adsorption_energy_eV": {"reaction": "Rh(acac)(CO)2(g) → Rh(acac)(CO)2*", "rev-vdW-DF2": -4.12, "r²SCAN+rVV10": -4.77, "optB88-vdW": -4.07, "RPBE": -1.68, "range": "3.09 eV, 84% of their mean size (0.70 eV without RPBE)", "signs": "agree"}, "formation_energy_eV": {"reaction": "Rh(solid) + 7 CH4(g) + 4 H2O(g) → Rh(acac)(CO)2* + 14.5 H2(g)", "rev-vdW-DF2": 5.61, "r²SCAN+rVV10": 6.21, "optB88-vdW": 5.28, "RPBE": 8.72, "range": "3.44 eV, 53% of their mean size (0.93 eV without RPBE)", "signs": "agree"}, "desorption": {"about": "Whole, by detailed balance with an ideal gas, assuming that every collision sticks with no barrier, on 15 sites a nm². It may react sooner. The adsorbate's atoms vibrate harmonically on a rigid slab, with imaginary modes and those under 50 cm⁻¹ raised to that, which understates the entropy of what is loosely bound.", "°C": [200, 300, 400], "rev-vdW-DF2_zero_point_change_on_adsorbing_eV": -0.1, "free_energy_of_adsorption_at_10_Pa_eV": {"rev-vdW-DF2": [-2.76, -2.46, -2.18], "r²SCAN+rVV10": [-3.4, -3.11, -2.82], "optB88-vdW": [-2.71, -2.42, -2.13], "RPBE": [-0.32, -0.03, 0.26]}, "log10_rate_constant_per_s": {"rev-vdW-DF2": [-25.6, -18.0, -12.7], "r²SCAN+rVV10": [-32.5, -23.7, -17.5], "optB88-vdW": [-25.2, -17.6, -12.3], "RPBE": [0.3, 3.4, 5.6], "range": [32.8, 27.1, 23.1], "range_without_RPBE": [7.3, 6.1, 5.2]}}, "in_rev-vdW-DF2": {"bonded": "Rh to 5 Rh; C to 1 Rh (×4); O to 1 Rh", "bonds_to_the_slab_Å": {"Rh1–Rh(s)": [2.73, 2.73, 2.75, 2.76, 2.78], "C8–Rh(s)": [2.19], "C10–Rh(s)": [2.38], "O15–Rh(s)": [2.0], "C16–Rh(s)": [1.99], "C18–Rh(s)": [1.98]}, "own_bonds_Å": {"C2–C6": 1.5, "Rh1–O7": 2.18, "C6–O7": 1.27, "C6–C8": 1.45, "C8–C10": 1.44, "C10–C11": 1.51, "C10–O15": 1.31, "Rh1–C16": 2.0, "C16–O17": 1.18, "Rh1–C18": 2.01, "C18–O19": 1.18}, "bader_charge_e": -0.62, "bader_charges_e": {"Rh1": 0.38, "C2": -0.01, "C6": 0.82, "O7": -1.1, "C8": -0.12, "C10": 0.64, "C11": 0.02, "O15": -1.01, "C16": 0.83, "O17": -1.07, "C18": 0.82, "O19": -1.08}, "work_function_eV": {"clean": 5.14, "with_it": 5.17}, "d_band_centre_of_the_bonded_atoms_when_clean_eV": -1.72, "largest_move_of_a_slab_atom_Å": 0.11, "wavenumbers_cm-1": "42 55 65 66 77 90 94 113 120 138 161 171 174 190 203 236 298 328 332 347 352 372 380 390 396 398 484 517 579 607 819 870 889 971 985 989 996 1154 1185 1296 1331 1342 1387 1401 1408 1418 1424 1462 1790 1807 2902 2927 2984 2985 3031 3042 3056", "poses_and_their_eV_above_it_on_the_structures_mesh": [["Rh to 5 Rh; C to 1 Rh (×4); O to 1 Rh", 0.0], ["Rh to 5 Rh; O to 1 Rh (×2); C to 1 Rh (×3)", 0.21], ["Rh to 5 Rh; C to 1 Rh (×3); C to 2 Rh", 0.56]], "structure_Å": "Rh1 0.00 0.00 0.97; C2 2.30 -2.13 2.66; H3 3.12 -2.81 2.91; H4 1.71 -2.57 1.84; H5 1.61 -2.04 3.52; C6 2.78 -0.76 2.27; O7 1.93 0.14 1.99; C8 4.21 -0.52 2.24; H9 4.81 -1.34 2.66; C10 4.91 0.73 2.11; C11 6.37 0.78 2.48; H12 6.46 1.16 3.51; H13 6.90 1.49 1.82; H14 6.86 -0.20 2.41; O15 4.30 1.89 2.00; C16 -1.26 1.40 1.65; O17 -1.25 2.12 2.57; C18 -0.98 -1.53 1.84; O19 -1.00 -2.01 2.92; Rh(s) -0.22 1.36 -1.42; Rh(s) 0.33 -1.32 -1.41; Rh(s) 2.18 0.46 -0.69; Rh(s) -2.40 0.94 0.08; Rh(s) -1.88 -1.78 0.09; Rh(s) 4.60 -0.46 0.08; Rh(s) 4.04 2.21 0.05"}, "doubts": ["Some of these results are doubtful; see the notes after them."], "notes_on_the_results": {"doubts": ["In DFT 1 of its 4 starts didn't stay whole, and the lowest of those became Rh(CO)2* + acac*, so this minimum may be a high and short-lived one, whose energy is no guide to how strongly the face binds it."]}, "run_times": ["a search for a fragment's poses with the learned potential PET-MAD (139 atoms): 3,002 s on 16 vCPUs (Intel Xeon).", "relaxations with a learned potential, and not DFT (139 atoms): 69 s on one shared H100.", "rev-vdW-DF2 relaxation of a slab, 5 runs (120 to 139 atoms): 124 to 2,953 s each on 16 vCPUs (AMD EPYC, Intel Xeon).", "rev-vdW-DF2 single point on a slab, with a search for lower electronic states, 3 runs (120 to 139 atoms): 351 to 678 s each on 16 vCPUs (AMD EPYC, Intel Xeon).", "r²SCAN+rVV10 single point on a slab, with a search for lower electronic states, 2 runs (120 to 139 atoms): 295 to 308 s each on 16 vCPUs (AMD EPYC).", "optB88-vdW single point on a slab, with a search for lower electronic states, 2 runs (120 to 139 atoms): 85 to 113 s each on 16 vCPUs (AMD EPYC).", "RPBE single point on a slab, with a search for lower electronic states, 2 runs (120 to 139 atoms): 88 to 174 s each on 16 vCPUs (AMD EPYC, Intel Xeon).", "rev-vdW-DF2 force constants of an adsorbate by finite differences in the DFT code, 4 runs (139 atoms): 1,335 to 2,050 s each on 16 vCPUs (AMD EPYC)."]}